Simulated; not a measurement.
{"title": "A matched pair for the selective deposition of Al₂O₃: Al(iBu)₃, with aniline as the inhibitor, on W(110) and on Si₃N₄", "precursor": "Al(iBu)₃ [triisobutylaluminium]", "inhibitor": "aniline", "co-reactant": "H₂O [water]", "series": ["Selective deposition: each precursor, after aniline, on two surfaces. The first is bare W(110), and the second is amorphous Si₃N₄ with 4.3 NH₂ and 4.3 NH per nm²"], "method": "Plane-wave PAW DFT, on periodic slabs. Learned potentials quenched any glass and proposed the poses and paths, and r²SCAN+rVV10 refined the lowest, so it gives the structures, bond lengths and charges. The other functionals' energies are single points on those structures, with hybrids only where the slab has a gap. A lower pose or path may exist, and only a few sorts of first reaction were searched. On a layer those were up to three sorts at what is left of the surface, and one attack on the inhibitor.", "known_errors": "Such calculations failed our test of whether they predict a measured selectivity. A kinetic rule, which we fixed beforehand, turned their energies into a call of growth on one surface, on the other, or with no selectivity. It was right for 22 of 50 published cases (44%), where always saying “no selectivity” is right for 25. Of the 25 selective cases it got 6 and had 3 backwards, and it called 9 of the other 25 selective. Where all the functionals agreed it was right for 19 of 38. On 24 further cases it got 11, as does that same guess. This tests the slabs, the energies and that rule together, and says nothing of any one energy's accuracy. The simpler comparisons of rates that are given here weren't tested themselves, and neither they nor the methods' agreement should be read as a forecast of whether or where a film grows. Each surface is one small, ideal patch, which is taken to stay as it is. A rate is that of the most reactive site that was found, however scarce, so a face with few such sites can seem as reactive as one with many. Steps, grain boundaries, dirt, later reactions, the precursor's decomposition in the gas and the growth of nuclei are left out, so a ratio of first steps' rates isn't a film's selectivity. This method's transition states missed our check against measurements: r²SCAN+rVV10 put 18 of 19, mostly of small molecules on silicon and metals, lower against the gas than experiments do, and was off by 0.38 eV on average (76% of their mean size, or 3.7 decades in a rate at 250 °C), and rev-vdW-DF2 by 0.30 eV (59%). A second check judged r²SCAN+rVV10's mean errors by pass marks that we fixed beforehand. Its measurements are mostly of small molecules, and its desorptions mostly of weakly bound ones, near 200 K. The 55 free-energy barriers to desorption from metals were 22% off, mostly too high, which passes, but is no better than guessing one value for all (rev-vdW-DF2 was 30% off, mostly too low, and misses). Without Au and Ag r²SCAN+rVV10's error is 32%, which would miss. The 31 on bare oxides and graphite were 18% off, which passes (rev-vdW-DF2 was 29% off, and misses). The 20 prefactors of desorption were 1.5 decades off, mostly too high, which only just passes, but is no better than guessing one value for all. The 16 free-energy barriers to a first reaction on metals were 26% off, mostly too low, which misses (rev-vdW-DF2 was 26% off, mostly too low, and misses). The 14 free-energy barriers to a layer's decomposition on metals were 51% off, mostly too high, which misses, and is no better than guessing one value for all (rev-vdW-DF2 was 50% off, and misses). The worst was four times too high, in a perfect layer that left its fragments no free site, and 3 more layers gave no value. The 10 chances that a precursor reacts at a collision were 4.2 decades off, too high in 8, which misses, and is no better than guessing one value for all (rev-vdW-DF2 was 4.0 decades off, too high in 8, and misses). About half of those references are our estimates from the dose that saturates a face, whereas the calculation is for its best site. The 12 chances that H₂ or CH₄ reacts at a collision with a metal were 1.6 decades off, too high in 12, which passes (rev-vdW-DF2 was 1.0 decades off, too high in 10, and passes). The 43 full layers' densities were 27% off, which misses. On metals the outcome was right for 42 of 43 molecules that react on heating, and 18 of 27 that leave whole, which misses. Another 5 of its slowest cases hadn't ended. No rate was checked for a precursor of Mo, Ru or Hf, on a native oxide, or for any precursor on a layer. The Si₃N₄ slab isn't in its lowest form. The values here count from the slab as it was prepared, unless they say otherwise.", "definitions": "Energies are electronic ones, in eV, with no zero-point term. A binding energy, a top and a reaction energy count from the surface and the molecule apart, and are negative where they lie lower. A reaction's top is its highest saddle, or what stands in for one, and its products may lie higher still. Its barrier is that top above the whole molecule's bound state, as it's given. No barrier was searched between that state and the gas or a path's start, so the desorption barrier is taken as the binding's size. A reaction's values are those of the site where its path was followed, and its product may lie lower at another. A table of the fastest reaction's rates takes each method's own fastest at each temperature. But on a layer each reaction's way in from the gas was followed too, and gives the top where it's the harder step. A layer's loss counts from the intact layer, with any co-reactant apart. It's that of one of the better-held molecules, so a weaker one may go sooner, and the last ones later. A method that has no value for it is given r²SCAN+rVV10's in the fates. Those and the uptakes are a freshly dosed layer's, before any co-reactant. A star marks what is bound to the surface, and ·H a molecule or ligand that has taken up a hydrogen.", "rates": {"about": "Rates are by transition-state theory, from each named method's energies on r²SCAN+rVV10's structures, with a value for each temperature. The spread is the range of the methods' logarithms. rev-vdW-DF2 and optB88-vdW are close kin, so their agreement shows little. Gases are ideal, with their translation, rigid rotation, symmetry number and spin. Calculated vibrations are r²SCAN+rVV10's harmonic ones, of the whole molecule and of the surface's light atoms that it engages. A small imaginary one counts as real, and any under 50 cm⁻¹ is raised to that. Estimated vibrations come from a rule of ours, which turns a gas's rigid motions into soft vibrations and is fitted to calculated ones, so their prefactors are only typical ones. On 919 calculated states, most of them outside that fit, it misses the free energy's thermal part by 12% on average (about 13-fold in a rate at 280 °C), and by far more with bulky ligands, so it's shifted to match a like calculated state where there is one. For a bulky precursor that is bonded or reacting on an insulator's layer, that shift instead comes from fits of ours to how tightly its structure is held, made on about 4,000 calculated states. With each face left out in turn, they miss those states' thermal part by 5% on average (about threefold in a rate at 250 °C). They're less sure in the most crowded states, and at a top that is no saddle. On a conductor's layer the same fits are used, and are less sure, since they were made on insulators. They're corrected there by half of their mean miss on the clean face, for that precursor or else for others. Every site is taken to cover 0.2 nm², to match the calculated one, to ignore its neighbours and to trap each molecule that strikes it while it's empty. Desorption follows from that by detailed balance. “At once” marks a constant over kT/h, about 10¹³ s⁻¹, where this theory fails and no spread is given. A reaction's rate is how fast an unreacted site is converted for good, if that were its only reaction. A product can fall back until its by-product leaves, or until a further step uses it up, which is assumed to take a second. Only the time that a site spends unreacted is counted, so a rate can exceed that step's. A layer's group that leaves as a molecule counts as lost only once it's in the gas. An H atom that splits off an arriving molecule on a metal is assumed not to return. The rate includes the wait for a molecule, so it can't exceed the collisions, and methods that all reach that limit may still differ on the barrier. Tunnelling, other conformers and a weakly bound molecule's free gliding are left out, so the spread isn't the whole error. These are single steps on an ideal face, and not rates of growth.", "celsius": [150, 250, 350], "pressures_Pa": {"precursor": 10, "inhibitor": 100, "co-reactant": 100}}, "surfaces": {"W(110)": {"is": "bare W(110)", "work_function_eV": {"r²SCAN+rVV10": 4.99}}, "Si₃N₄": {"is": "amorphous Si₃N₄ with 4.3 NH₂ and 4.3 NH per nm²", "note": "This is one patch of 1.2 nm² of one glass, whose sites differ from each other and from other patches'. Its top has tetrahedra that share an edge, which may be unusually reactive.", "slab's_band_edges_from_the_vacuum_eV": {"r²SCAN+rVV10": {"highest_filled": -4.53, "lowest_empty": -0.76}, "HSE06-D3(BJ)": {"highest_filled": -5.15, "lowest_empty": -0.75}}}}, "precursor_on_the_clean_surfaces": {"W(110)": {"cell": "1.48 nm², 84 atoms before the gas, 3×3 k-points and 510 eV", "whole_molecule": {"held_by": "3 bonds between its Al and the face's W and 3 bonds between its C and the face's W", "shortest_distances_Å": {"its Al to the face's W": 2.71, "its C to the face's W": 2.57}, "its_most_stretched_bond": "C–H, by 5%", "bader_charge_of_the_bound_molecule_e": -0.1, "binding_energy_eV": {"r²SCAN+rVV10": -3.1, "rev-vdW-DF2": -2.59, "optB88-vdW": -2.54, "spread": "0.56 eV (18%)"}, "vibrations": "calculated", "desorption": {"log10_prefactor_per_second_at_250_C": 21.2, "log10_rate_constant_per_second": {"r²SCAN+rVV10": [-16.5, -9.2, -4.4], "rev-vdW-DF2": [-10.4, -4.4, -0.3], "optB88-vdW": [-9.8, -3.8, 0.2], "spread": [6.7, 5.4, 4.6]}}}, "fastest_reaction_by_r²SCAN+rVV10_at_250_C": {"equation": "Al(iBu)₃ → C₁₂H₂₆Al* + H*, by C–H scission", "doubts": ["Some of these results are doubtful; see the notes after them."], "sort": "scission of one of its C–H bonds", "lengths_at_its_top_Å": {"C–H, parting": 1.62}, "reaction_energy_eV": {"r²SCAN+rVV10": -4.13, "rev-vdW-DF2": -3.55, "optB88-vdW": -3.4, "spread": "0.73 eV (18%)"}, "vibrations": "calculated and estimated", "log10_prefactor_per_second_at_250_C": 13.5, "notes_on_the_results": {"doubts": ["Its reaction energy is that of a lower form of the product, to which no way was calculated."]}}, "other_reactions": [{"equation": "Al(iBu)₃ → Al(iBu)₂* + iBu*", "r²SCAN+rVV10": {"reaction_energy_eV": -3.81}}]}, "Si₃N₄": {"cell": "2.33 nm², 210 atoms before the gas, 1×1 k-points and 510 eV", "whole_molecule": {"held_by": "1 bond between its Al and the face's N", "shortest_distances_Å": {"its Al to the face's N": 2.02}, "bader_charge_of_the_bound_molecule_e": -0.02, "binding_energy_eV": {"r²SCAN+rVV10": -1.98, "rev-vdW-DF2": -1.78, "optB88-vdW": -2.12, "HSE06-D3(BJ)": -2.15, "ωB97M-V": -2.09, "spread": "0.37 eV (19%)"}, "vibrations": "calculated", "desorption": {"log10_prefactor_per_second_at_250_C": 20.0, "log10_rate_constant_per_second": {"r²SCAN+rVV10": [-2.4, 1.9, 4.8], "rev-vdW-DF2": [0.0, 3.8, 6.4], "optB88-vdW": [-4.1, 0.5, 3.7], "HSE06-D3(BJ)": [-4.5, 0.2, 3.4], "ωB97M-V": [-3.7, 0.9, 3.9], "spread": [4.5, 3.6, 3.0]}}}, "fastest_reaction_by_r²SCAN+rVV10_at_250_C": {"equation": "N–H* + Al(iBu)₃ → N–Al(iBu)₂* + isobutane", "doubts": ["Some of these results are doubtful; see the notes after them."], "sort": "exchange of its iBu with the face's N–H", "lengths_at_its_top_Å": {"N–H, parting": 1.44, "H–N, forming": 1.24, "N–Al, forming": 1.97}, "reaction_energy_with_the_by_product_in_the_gas_eV": {"r²SCAN+rVV10": -2.49, "rev-vdW-DF2": -2.29, "optB88-vdW": -2.5, "HSE06-D3(BJ)": -2.59, "ωB97M-V": -2.5, "spread": "0.30 eV (12%)"}, "the_same_with_the_product_settled_to_a_lower_form_which_the_rates_do_not_use_eV": {"r²SCAN+rVV10": -2.6, "rev-vdW-DF2": -2.4, "optB88-vdW": -2.63, "HSE06-D3(BJ)": -2.69, "ωB97M-V": -2.63, "spread": "0.29 eV (11%)"}, "desorption_barrier_of_the_by_product_eV": {"r²SCAN+rVV10": 0.41, "rev-vdW-DF2": 0.39, "optB88-vdW": 0.55, "HSE06-D3(BJ)": 0.48, "ωB97M-V": 0.47, "spread": "0.16 eV (39%)"}, "vibrations": "calculated", "log10_prefactor_per_second_at_250_C": 10.7, "notes_on_the_results": {"doubts": ["Its top is that of an earlier step, on the one way that DFT traced back from its path's start, and another way might be lower."]}}}}, "inhibitor_on_the_clean_surfaces": {"W(110)": {"cell": "1.13 nm², 64 atoms before the gas, 3×3 k-points and 510 eV", "whole_molecule": {"held_by": "10 bonds between its C and the face's W and 1 bond between its N and the face's W", "shortest_distances_Å": {"its C to the face's W": 2.19, "its N to the face's W": 2.28}, "its_most_stretched_bond": "C–C, by 6%", "bader_charge_of_the_bound_molecule_e": -1.12, "binding_energy_eV": {"r²SCAN+rVV10": -3.68, "rev-vdW-DF2": -3.2, "optB88-vdW": -2.91, "spread": "0.77 eV (21%)"}, "vibrations": "calculated", "desorption": {"log10_prefactor_per_second_at_250_C": 19.5, "log10_rate_constant_per_second": {"r²SCAN+rVV10": [-24.6, -16.1, -10.4], "rev-vdW-DF2": [-18.8, -11.5, -6.5], "optB88-vdW": [-15.3, -8.7, -4.2], "spread": [9.3, 7.4, 6.2]}}}, "fastest_reaction_by_r²SCAN+rVV10_at_250_C": {"equation": "aniline → NHPh* + H*, by N–H scission", "doubts": ["Some of these results are doubtful; see the notes after them."], "sort": "scission of its N–H bond", "lengths_at_its_top_Å": {"N–H, parting": 1.38}, "bader_charge_of_the_gas's_atoms_at_its_end_e": -1.82, "vibrations": "calculated", "log10_prefactor_per_second_at_250_C": 13.5, "notes_on_the_results": {"doubts": ["By r²SCAN+rVV10 at 250 °C its H could return within a second, so its rate holds only if that H is carried off.", "Its reaction energy is that of a lower form of the product, to which no way was calculated."]}}, "other_reactions": [{"equation": "aniline → C₆H₆N* + H*, by C–H scission"}]}, "Si₃N₄": {"whole_molecule": {"held_by": "1 hydrogen bond between its H and the face's N", "shortest_distances_Å": {"its H to the face's N": 2.11}, "bader_charge_of_the_bound_molecule_e": -0.02, "binding_energy_eV": {"r²SCAN+rVV10": -0.89, "rev-vdW-DF2": -0.82, "optB88-vdW": -0.97, "HSE06-D3(BJ)": -0.98, "ωB97M-V": -0.91, "spread": "0.16 eV (18%)"}, "vibrations": "calculated", "desorption": {"log10_prefactor_per_second_at_250_C": 17.1, "log10_rate_constant_per_second": {"r²SCAN+rVV10": [7.8, 9.6, 10.8], "rev-vdW-DF2": [8.7, 10.3, 11.4], "optB88-vdW": [6.8, 8.8, 10.1], "HSE06-D3(BJ)": [6.8, 8.8, 10.1], "ωB97M-V": [7.6, 9.4, 10.7], "spread": [1.9, 1.5, 1.3]}}}, "fastest_reaction_by_r²SCAN+rVV10_at_250_C": {"equation": "aniline → NHPh* + H*, by N–H scission, opening one of the face's Si–N bonds", "sort": "scission of its N–H bond", "lengths_at_its_top_Å": {"N–H, parting": 1.36, "N–Si, parting": 1.89, "H–N, forming": 1.26, "N–Si, forming": 2.05}, "bader_charge_of_the_gas's_atoms_at_its_end_e": -0.46, "vibrations": "calculated", "log10_prefactor_per_second_at_250_C": 11.9}, "other_reactions": [{"equation": "NH₂* + aniline → NHPh* + NH₃", "r²SCAN+rVV10": {"reaction_energy_with_the_by_product_in_the_gas_eV": -0.27}}]}}, "inhibitor_layers": {"W(110)": {"form": "a layer of C₆H₆N from aniline, held by N–W and C–W bonds (aniline → C₆H₆N* + ½ H₂)", "molecules_in_the_cell": 4, "molecules_per_nm2": 2.7, "height_Å": 3.5, "bonds_to_the_face": {"N–W": {"for_each_molecule": 2.0, "mean_Å": 2.21}, "C–W": {"for_each_molecule": 6.0, "mean_Å": 2.4}}, "share_of_the_face_hidden_from_above": 0.9, "widest_opening_from_above_Å": 1.9, "widest_opening_with_one_missing_Å": 4.2, "energy_of_adding_the_first_eV": {"r²SCAN+rVV10": -3.16, "rev-vdW-DF2": -2.84, "optB88-vdW": -2.62, "spread": "0.54 eV (17%)"}, "loss_by_H₂O": {"equation": "C₆H₆N* + H₂O → aniline + OH*", "doubts": ["Some of these results are doubtful; see the notes after them."], "note": "In r²SCAN+rVV10 its top is crossed far faster than this, and the rate is set by the escape of what leaves.", "vibrations": "calculated", "notes_on_the_results": {"doubts": ["The layer is crowded, in that its weakest molecule gains 1.6 eV less than a lone one in r²SCAN+rVV10. Any one molecule's loss can relieve that, so a fast loss may only thin the layer."]}}}, "Si₃N₄": {"no_layer": "No layer was built, since by r²SCAN+rVV10 the whole molecule leaves within a second even at 100 °C, and no reaction that was found would leave a lasting product within an hour at 1 kPa and up to 400 °C."}}, "precursor_on_a_full_layer": {"W(110)": {"cell": "1.48 nm², with 136 atoms in the slab and its layer, 2×2 k-points and a cutoff of 510 eV", "whole_molecule": {"held_by": "bonding of its Al to an inhibitor's N", "shortest_distances_Å": {"its Al to an inhibitor's N": 2.07}, "height_of_its_Al_above_the_undisturbed_layer's_highest_heavy_atom_Å": -0.4, "bader_charge_of_the_bound_molecule_e": 0.02, "binding_energy_eV": {"r²SCAN+rVV10": -1.46, "rev-vdW-DF2": -1.18, "optB88-vdW": -1.54, "spread": "0.36 eV (25%)"}, "vibrations": "estimated", "desorption": {"log10_prefactor_per_second_at_250_C": 21.1, "log10_rate_constant_per_second": {"r²SCAN+rVV10": [4.1, 7.4, 9.6], "rev-vdW-DF2": [7.4, 10.1, 11.8], "optB88-vdW": [3.1, 6.6, 8.9], "spread": [4.3, 3.5, 2.9]}}}, "fastest_reaction_by_r²SCAN+rVV10_at_250_C": {"equation": "[C₆H₅N]H* + Al(iBu)₃ → [C₆H₅N]Al(iBu)₂* + isobutane, where the inhibitor's group is in square brackets", "sort": "an attack at the inhibitor's own N–H", "lengths_at_its_top_Å": {"N–H, parting": 1.37, "Al–C, parting": 2.23, "H–C, forming": 1.44, "Al–N, forming": 1.95}, "reaction_energy_with_the_by_product_in_the_gas_eV": {"r²SCAN+rVV10": -1.39, "rev-vdW-DF2": -1.25, "optB88-vdW": -1.45, "spread": "0.20 eV (14%)"}, "desorption_barrier_of_the_by_product_eV": {"r²SCAN+rVV10": 0.55, "rev-vdW-DF2": 0.48, "optB88-vdW": 0.65, "spread": "0.17 eV (31%)"}, "vibrations": "estimated", "log10_prefactor_per_second_at_250_C": 12.5}, "other_reactions": [{"equation": "Al(iBu)₃ → Al(iBu)₂* + iBu*", "doubts": ["Some of these results are doubtful; see the notes after them."], "r²SCAN+rVV10": {"reaction_energy_eV": 1.0}, "notes_on_the_results": {"doubts": ["At 250 °C its product mostly falls back.", "Its saddle wasn't followed down to the reactants and the products."]}}, {"equation": "Al(iBu)₃ → C₁₂H₂₆Al* + H*, by C–H scission", "r²SCAN+rVV10": {"reaction_energy_eV": -0.58}}]}}, "precursor_on_a_layer_with_one_molecule_missing": {"W(110)": {"cell": "1.48 nm², with 123 atoms in the slab and its layer, 2×2 k-points and a cutoff of 510 eV", "not_searched": ["No further reaction was searched, since in the learned potential the precursor reacts freely with the face itself."], "whole_molecule": {"held_by": "bonding of its Al to the face's W", "shortest_distances_Å": {"its Al to the face's W": 3.02}, "height_of_its_Al_above_the_undisturbed_layer's_highest_heavy_atom_Å": 0.2, "bader_charge_of_the_bound_molecule_e": -0.2, "binding_energy_eV": {"r²SCAN+rVV10": -1.88, "rev-vdW-DF2": -1.56, "optB88-vdW": -1.82, "spread": "0.32 eV (17%)"}, "vibrations": "estimated", "desorption": {"log10_prefactor_per_second_at_250_C": 19.4, "log10_rate_constant_per_second": {"r²SCAN+rVV10": [-1.7, 2.4, 5.1], "rev-vdW-DF2": [2.2, 5.5, 7.7], "optB88-vdW": [-0.9, 3.0, 5.6], "spread": [3.9, 3.1, 2.6]}}}}}, "comparison": {"about": "These are calculated steps on ideal slabs, and no forecast of whether or where a film grows, even where the methods agree. A rule that we built on such steps called 22 of 50 published cases of selective deposition rightly (44%), where always saying “no selectivity” gets 25. What follows comes from the same states as the rates above. The precursor's uptake is how often an empty site gains it for at least a second. Where the bound molecule stays that long, every collision is assumed to count, less any that a calculated saddle before that state turns back. Otherwise it's the collisions times the chance of its likeliest reaction that leaves its central atom there. It has a range where a product can fall back or carry that atom off, or where the whole molecule, if it ignored its neighbours, would fill most sites but leaves within a second, as the further step that uses that state up takes a second or no time. Where r²SCAN+rVV10 has a by-product leave within that second, its calculated exit is the further step, and gives no range. By our own criterion the inhibitor stays where a lone molecule takes the layer's form within 100 s at 100 Pa, and then can't return to the gas within a second. A form that loses an H to a metal, or an acidic one to a bare metallic nitride's N or a metal's adsorbed O (whose hop to the metal is assumed), stays instead unless it's over 0.2 eV uphill in free energy, with that H adsorbed or gone as H₂ at 0.1 Pa, and always where we lack the H's energy. The layer is then taken to be complete, unless heat removes one of its molecules, or takes one over the top of a scission on a metal (other than a β hydrogen's), within a second, which may only thin it, and the precursor then has no rate. Nor has it where a form that wouldn't last crosses such a top, or loses one of two fragments other than H, sooner than it returns to the gas. Otherwise, where no form stays the surface is taken to be clean, though a few molecules may still break there, and where only another form does, whose layer wasn't calculated, the precursor has no rate. A layer is full by our own cut-off on what a further molecule gains, and a missing molecule's site is as it was before the inhibitor came. Further bonds, cross-links and reactions of a molecule's leftover ligands are left out, and only a few sorts of loss were searched. A form that has given off a by-product is assumed not to return, though on a hydroxylated oxide it might, by taking a neighbouring OH's proton.", "the_inhibitor's_fate": {"W(110)": {"note": "These leave out its decomposition, which has no calculated rate.", "r²SCAN+rVV10": ["stays unless it decomposes", "stays unless it decomposes", "stays unless it decomposes"], "rev-vdW-DF2": ["stays unless it decomposes", "stays unless it decomposes", "stays unless it decomposes"], "optB88-vdW": ["stays unless it decomposes", "stays unless it decomposes", "stays unless it decomposes"]}, "Si₃N₄": {"r²SCAN+rVV10": ["reacts too slowly to stay", "reacts too slowly to stay", "reacts too slowly to stay"], "rev-vdW-DF2": ["reacts too slowly to stay", "reacts too slowly to stay", "reacts too slowly to stay"], "optB88-vdW": ["reacts too slowly to stay", "reacts too slowly to stay", "reacts too slowly to stay"], "HSE06-D3(BJ)": ["reacts too slowly to stay", "reacts too slowly to stay", "reacts too slowly to stay"], "ωB97M-V": ["reacts too slowly to stay", "reacts too slowly to stay", "reacts too slowly to stay"]}}, "log10_of_the_precursor's_uptake_on_W(110)_over_that_on_Si₃N₄": {"without the inhibitor": {"r²SCAN+rVV10": [0.0, "0.0 to 1.4", 2.6], "rev-vdW-DF2": [0.0, "0.0 to 3.5", 4.4], "optB88-vdW": [0.0, 0.9, "0.0 to 2.2"], "spread": [0.0, 2.6, 4.4]}}, "at_250_C": {"the inhibitor": "By r²SCAN+rVV10, on W(110) the inhibitor stays unless it decomposes, and on Si₃N₄ it reacts too slowly to stay. On W(110) no rate is given for the layer's loss by heat.", "without the inhibitor": "By r²SCAN+rVV10, on W(110) the precursor binds by 3.1 eV and stays, and is assumed to be taken up at every collision, which is an upper limit, as any barrier on its way in is left out. On Si₃N₄ the precursor is taken up by reacting (N–H* + Al(iBu)₃ → N–Al(iBu)₂* + isobutane), at about 10^3 s⁻¹, or at about 10^4 s⁻¹ if the whole molecule, which fills most sites but leaves within a second, is used up at once. On Si₃N₄ that uptake is an empty site's, but most sites hold the whole molecule, and so react at about 10^1 s⁻¹. On Si₃N₄ that reaction may have an easier way than the one that is given, so the rate may be too low. Its calculated uptake is left undecided between the two by r²SCAN+rVV10 and rev-vdW-DF2, but within tenfold on the two by optB88-vdW. It's over 1 s⁻¹ on both by all 3 methods."}}, "run_times": {"about": "Measured hours of all the calculations that this pair draws on, most of which other records share. A card is a GPU.", "programs": ["dft", "dft", "PET-MAD-S 1.6.0", "dft-python", "simple-dftd3 1.7"], "r²SCAN+rVV10": {"core_hours": 1643.93}, "rev-vdW-DF2": {"core_hours": 166.3}, "optB88-vdW": {"core_hours": 184.66}, "HSE06-D3(BJ)": {"core_hours": 36.8, "card_hours": 0.05}, "ωB97M-V": {"core_hours": 74.31, "card_hours": 0.1}, "searches, and other runs": {"core_hours": 542.68, "card_hours": 0.23}}}